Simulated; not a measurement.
{"formula": "MgCoFeO4", "space_group": "P4_122", "property": "altermagnetism and spin splitting", "method": {"name": "r²SCAN+U (U = 2.3 eV on Co and 2.5 eV on Fe)", "program": "dft", "known_error": "Its classing of a given order agreed with a second analysis for all 137 antiferromagnets in our tests, so it is as sure as the calculated order and structure."}, "notes": ["The remaining notes are on the crystal's structure and ground state.", "In our tests on oxides, the gap in r²SCAN with a U missed measured ones by 0.5 eV on average, and was about as often too wide as too narrow.", "r²SCAN+U can choose the wrong magnetic order, or give one to a crystal that really has none."], "values": {"is_altermagnet": false, "largest_spin_moment_within_a_sphere_μB": 4.02, "best_other_order_less_best_altermagnet_meV_per_magnetic_atom": -9.6}, "structure": {"cell": {"a": 5.863, "c": 8.256}, "sites": [["Mg", "4c", 0.2473, 0.2473, 0.375], ["Co", "4a", 0, 0.2434, 0], ["Fe", "4b", 0.5, 0.2425, 0], ["O", "8d", 0.0192, 0.2391, 0.7672], ["O", "8d", 0.24, 0.4721, 0.9948]], "relaxed_in": "r²SCAN+U (U = 2.3 eV on Co and 2.5 eV on Fe)", "starting_structure": "a calculated one from the Open Quantum Materials Database"}, "ground_state": {"method": "r²SCAN+U", "program": "dft", "energy_above_hull_meV_per_atom": 34, "magnetic_order": "antiferromagnetic"}, "notes_on_the_results": {"notes": ["In the calculated order, spins are parallel out to 2.97 Å, and opposed in all of the Fe–Fe pairs at 5.01 Å and in all at 5.05 Å. The real crystal's pattern can be another.", "It isn't an altermagnet, since a translation takes one spin's atoms to the other's, which makes the two spins' bands the same at every k-point. Of the orders that were searched, the best altermagnet lies 9.6 meV per Fe higher. That compares the best order of each sort on the structure and k-points of the search's rougher runs, and so leaves out what each gains by relaxing."]}}